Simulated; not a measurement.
{"formula": "C17H13ClFNO3", "space_group": "P-1", "property": "relaxed structure and formation energy", "method": {"name": "r²SCAN+rVV10", "program": "dft", "known_error": "On molecular and organic crystals with hydrogen in our tests, none with a Hubbard U, it put 14 formation energies 0.1 eV per atom below their measured enthalpies, and made volumes 5% too small, on average. Its competing phases and elements may have used any of our builds. Put on one zero, their energies agreed within 0.13 meV per atom in nine of ten, but about one magnetic run in fifty ended in another state."}, "notes": ["The hull is built from a list of measured and predicted phases of these elements, in the same method. Most of those were relaxed by a learned potential and then loosely by DFT, which in a few left the potential's cell as it was.", "The formation energy leaves out zero-point energy, which matters with so much hydrogen.", "The cohesive energy is relative to free atoms, and not to free molecules.", "An organic compound can lie far above the hull and still keep, since its bonds change only over high barriers.", "The groups are judged by their atoms' distances, and leave out bonds to metals.", "A label such as C1 counts that element's sites, in the structure's order.", "The formation energy is relative to graphite, H₂ molecules, O₂ molecules, N₂ molecules, Cl₂ molecules and F₂ molecules.", "Our list of phases has no other structure of this formula, so none was compared."], "caution": "Some of these results are doubtful; see the notes after them.", "values": {"formation_energy_eV_per_atom": -0.167, "energy_above_hull_meV_per_atom": 336, "cohesive_energy_eV_per_atom": 5.08, "band_gap_eV": 2.0, "gap_is_direct": false, "least_direct_gap_eV": 2.02, "density_g_per_cm3": 1.52, "volume_Å3_per_atom": 10.12, "magnetic_order": "none", "covalent_groups_of_non_metals_per_formula_unit": {"C17H13ClFNO3": 1}, "dimensions_of_bonding": 0, "is_polar": false, "nearest_neighbours_Å": {"C–H": 1.07, "C–C": 1.2, "C–O": 1.21, "C–F": 1.35, "C–N": 1.41, "C–Cl": 1.73}, "neighbours": {"C1 and C10": "1 H at 1.08 Å and 2 C at 1.38 to 1.39 Å (C–C–C 119 to 121°)", "C2": "2 C at 1.39 and 1.40 Å (121° apart) and 1 Cl at 1.73 Å", "C3": "1 F at 1.35 Å and 2 C at 1.38 and 1.39 Å", "C4, C6, C9 and C12": "2 H at 1.09 to 1.10 Å (105 to 107° apart) and 2 C at 1.48 to 1.53 Å (C–C–C 109 to 112°)", "C5": "1 O at 1.35 Å and 2 C at 1.39 and 1.40 Å", "C7": "1 H at 1.07 Å and 1 C at 1.20 Å", "C8": "2 C at 1.39 Å and 1 N at 1.41 Å", "C11": "2 C at 1.20 and 1.46 Å (179° apart)", "C13": "2 H at 1.09 Å (107° apart), 1 O at 1.43 Å and 1 C at 1.46 Å (O–C–C 112°)", "C14 and C15": "3 C at 1.34 to 1.49 Å", "C16 and C17": "1 O at 1.21 Å, 1 N at 1.41 Å and 1 C at 1.48 to 1.49 Å", "H1, H2, H3, H4, H5, H6, H7, H8, H9, H10, H11, H12 and H13": "1 C at 1.07 to 1.10 Å", "O1": "2 C at 1.35 and 1.43 Å (118° apart)", "O2 and O3": "1 C at 1.21 Å", "N": "3 C at 1.41 Å", "Cl": "1 C at 1.73 Å", "F": "1 C at 1.35 Å"}, "lowest_mixture_of_other_formulas": [{"formula": "C", "share_of_atoms": 0.458}, {"formula": "H2O", "space_group": "R-3", "share_of_atoms": 0.167, "formation_energy_eV_per_atom": -1.067, "structure_is_from": "the Materials Project"}, {"formula": "NH4Cl", "space_group": "P-43m", "share_of_atoms": 0.167, "formation_energy_eV_per_atom": -0.706, "structure_is_from": "the Materials Project"}, {"formula": "(H3O)F", "space_group": "Pnma", "share_of_atoms": 0.139, "formation_energy_eV_per_atom": -1.363, "structure_is_from": "the Materials Project"}, {"formula": "CH4", "space_group": "I-43m", "share_of_atoms": 0.069, "formation_energy_eV_per_atom": -0.258, "structure_is_from": "the Materials Project"}], "energy_above_that_mixture_meV_per_atom": 336}, "structure": {"cell": {"a": 9.053, "b": 9.253, "c": 10.009, "alpha": 99.59, "beta": 101.59, "gamma": 112.79}, "sites": [["C", "2i", 0.0183, 0.3365, 0.3836], ["C", "2i", 0.0391, 0.4335, 0.2907], ["C", "2i", 0.1361, 0.3937, 0.5148], ["C", "2i", 0.1305, 0.2295, 0.9258], ["C", "2i", 0.1758, 0.5869, 0.3278], ["C", "2i", 0.1988, 0.1133, 0.8667], ["C", "2i", 0.2703, 0.0467, 0.4431], ["C", "2i", 0.2746, 0.5441, 0.5537], ["C", "2i", 0.2712, 0.3927, 0.0198], ["C", "2i", 0.293, 0.6405, 0.4596], ["C", "2i", 0.2937, 0.9499, 0.3642], ["C", "2i", 0.2984, 0.0724, 0.9853], ["C", "2i", 0.3196, 0.8323, 0.2672], ["C", "2i", 0.3947, 0.3629, 0.1186], ["C", "2i", 0.4055, 0.2208, 0.1036], ["C", "2i", 0.4602, 0.7634, 0.7744], ["C", "2i", 0.4798, 0.5205, 0.7474], ["H", "2i", 0.0513, 0.1739, 0.9901], ["H", "2i", 0.0918, 0.7783, 0.6428], ["H", "2i", 0.0518, 0.2499, 0.8403], ["H", "2i", 0.0955, 0.0015, 0.795], ["H", "2i", 0.2228, 0.466, 0.0781], ["H", "2i", 0.2127, 0.9819, 0.0259], ["H", "2i", 0.2553, 0.135, 0.5157], ["H", "2i", 0.2802, 0.1694, 0.8042], ["H", "2i", 0.3203, 0.8635, 0.167], ["H", "2i", 0.3336, 0.4666, 0.9549], ["H", "2i", 0.401, 0.7573, 0.4917], ["H", "2i", 0.3731, 0.0162, 0.9457], ["H", "2i", 0.44, 0.831, 0.3102], ["O", "2i", 0.1855, 0.6716, 0.2294], ["O", "2i", 0.4119, 0.8644, 0.7511], ["O", "2i", 0.4549, 0.3821, 0.6956], ["N", "2i", 0.3941, 0.6032, 0.6874], ["Cl", "2i", 0.1065, 0.6315, 0.8737], ["F", "2i", 0.1122, 0.304, 0.6081]], "relaxed_in": "r²SCAN+rVV10", "before_relaxation": {"source": "a measured one from the Crystallography Open Database", "space_group": "P-1", "cell": {"a": 9.313, "b": 9.38, "c": 10.485, "alpha": 99.66, "beta": 104.26, "gamma": 112.78}, "sites": [["C", "2i", 0.0165, 0.3407, 0.374], ["C", "2i", 0.0363, 0.4358, 0.2866], ["C", "2i", 0.1337, 0.3986, 0.5025], ["C", "2i", 0.1578, 0.2458, 0.9215], ["C", "2i", 0.1711, 0.587, 0.3275], ["C", "2i", 0.2141, 0.1325, 0.8752], ["C", "2i", 0.2683, 0.0416, 0.4317], ["C", "2i", 0.2703, 0.5476, 0.5459], ["C", "2i", 0.2833, 0.4007, 0.0325], ["C", "2i", 0.2877, 0.6416, 0.4569], ["C", "2i", 0.288, 0.9466, 0.3616], ["C", "2i", 0.3108, 0.0863, 0.9841], ["C", "2i", 0.3112, 0.8289, 0.2708], ["C", "2i", 0.4029, 0.3668, 0.1298], ["C", "2i", 0.4144, 0.2288, 0.1088], ["C", "2i", 0.4555, 0.7611, 0.7704], ["C", "2i", 0.4767, 0.5227, 0.7334], ["H", "2i", 0.0691, 0.1917, 0.955], ["H", "2i", 0.0744, 0.7603, 0.6537], ["H", "2i", 0.1101, 0.2744, 0.8425], ["H", "2i", 0.1182, 0.0346, 0.8133], ["H", "2i", 0.2273, 0.4453, 0.0816], ["H", "2i", 0.235, 0.9988, 0.0079], ["H", "2i", 0.2525, 0.1179, 0.4881], ["H", "2i", 0.2828, 0.1767, 0.822], ["H", "2i", 0.3193, 0.8611, 0.1887], ["H", "2i", 0.3419, 0.4794, 0.9913], ["H", "2i", 0.379, 0.7424, 0.4847], ["H", "2i", 0.3812, 0.049, 0.9491], ["H", "2i", 0.4147, 0.8279, 0.3169], ["O", "2i", 0.1791, 0.6695, 0.2317], ["O", "2i", 0.4098, 0.8616, 0.7508], ["O", "2i", 0.4539, 0.3897, 0.6763], ["N", "2i", 0.391, 0.6052, 0.6787], ["Cl", "2i", 0.1093, 0.6334, 0.8763], ["F", "2i", 0.1112, 0.3088, 0.5906]]}}, "measured": ["Measured at an unlisted temperature: a = 9.313 Å, b = 9.380 Å, c = 10.485 Å, α = 99.66°, β = 104.26° and γ = 112.78° (Acta Crystallographica C, 2005; COD 2014657). The relaxed volume is 6.8% smaller. In the measured cell, the relaxed fractional coordinates put every atom but H within 0.27 Å of its measured place, and every H within 0.50 Å. A measured place of H is often rough, above all where it was found with X-rays, which hardly see H and put it too near the atom that it is bonded to. One C atom's nearest C in the measured crystal lies at 1.16 Å, and in the relaxed one those two lie 1.20 Å apart. Either the calculation or the measurement may be at fault, since published coordinates are often much less sure than the cell."], "notes_on_the_results": {"notes": ["DFT reaches this structure both by itself and after a learned potential has taken the relaxation's first steps. No distortion of lower symmetry was looked for, except any that an order of spins or orbitals brings, so the crystal may be unstable against one.", "Its volume ends 7% smaller than in the measured structure from which it began. The calculation leaves out thermal and zero-point expansion.", "The strongest bonds, judged by their lengths, form separate C₁₇H₁₃O₃NClF groups, and the shortest contact between those is H–H at 2.22 Å. Between atoms other than H it is C–O at 2.98 Å.", "No moments survive from a start with parallel spins.", "The band gap is indirect, from Γ to the zone-boundary point k = (0, 0.5, −0.5). The least direct gap lies at the zone-boundary point k = (0, 0.5, −0.5). Here k is in the reciprocal axes of the conventional cell.", "In our tests on crystals of molecules, so narrow a gap in r²SCAN+rVV10 was typically 25 to 40% narrower than HSE06's, which may itself be too narrow."]}, "run_times": {"relaxation_and_ground_state": ["The learned potential PET-MAD, first guess at the structure, which DFT may not use (72 atoms): 33 s on 4 vCPUs (Intel Xeon).", "r²SCAN+rVV10 single point, 2 runs (72 atoms, 18 k-points, spin-polarised): 18 to 23 s each on 16 vCPUs (AMD EPYC).", "r²SCAN+rVV10 relaxation, 5 runs (72 atoms): from 17 s (18 k-points, 2 steps) to 2.5 min (18 k-points, 16 steps) on 16 vCPUs, summing to 5.1 min.", "r²SCAN+rVV10 single point with band energies, 2 runs (72 atoms, 18 k-points): 10 s (bands at 15 k-points) and 30 s (bands at 69 k-points) on 16 vCPUs (AMD EPYC).", "Together these used 1.8 vCPU-hours."]}}